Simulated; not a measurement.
{"formula": "Li4TiSnO6", "space_group": "C2", "property": "electric field gradients and quadrupole couplings", "method": {"name": "r²SCAN", "program": "dft", "known_error": "In our tests on 74 crystals, 83 quadrupole couplings of various elements lay typically 10% from the measured ones, and within 25% four times in five, though small ones can be far off."}, "notes": ["The gradients are for atoms at rest. Vzz is the tensor's principal value of largest size. A coupling is the size of eQVzz/h, for the isotope's tabulated quadrupole moment Q (Stone, IAEA, INDC(NDS)-0833, 2021). A site's number counts its element's sites in the structure's order.", "Spin–orbit coupling is left out, which can move the gradients at and beside Sn. In our tests it moved some heavy elements' by next to nothing, and Bi's in Bi₂Se₃ by over half.", "The remaining notes are on the crystal's structure and ground state.", "In a wide-gap oxide of Ti, V, Nb, Ta, Mo or W, the gap in r²SCAN is typically 0 to 15% below the measured edge of absorption, by our tests."], "caution": "Some of these results are doubtful; see the notes after them.", "structure": {"cell": {"a": 5.188, "b": 8.97, "c": 5.151, "beta": 109.72}, "sites": [["Li", "2a", 0, 0, 0], ["Li", "2a", 0, 0.3155, 0], ["Li", "2a", 0, 0.6757, 0], ["Li", "2b", 0, 0.1617, 0.5], ["Ti", "2b", 0, 0.8303, 0.5], ["Sn", "2b", 0, 0.495, 0.5], ["O", "4c", 0.2232, 0.6666, 0.7356], ["O", "4c", 0.2373, 0.8345, 0.2703], ["O", "4c", 0.2441, 0.9802, 0.7309]], "relaxed_in": "r²SCAN", "starting_structure": "a calculated one from the Open Quantum Materials Database"}, "values": {"sites": {"Li1": {"Vzz_1e21_V_per_m2": -0.048, "asymmetry": 0.99, "isotope": "7Li", "quadrupole_coupling_size_MHz": 0.047, "highest_NQR_line_MHz": 0.027}, "Li2": {"Vzz_1e21_V_per_m2": 0.092, "asymmetry": 0.09, "isotope": "7Li", "quadrupole_coupling_size_MHz": 0.089, "highest_NQR_line_MHz": 0.045}, "Li3": {"Vzz_1e21_V_per_m2": -0.106, "asymmetry": 0.18, "isotope": "7Li", "quadrupole_coupling_size_MHz": 0.102, "highest_NQR_line_MHz": 0.052}, "Li4": {"Vzz_1e21_V_per_m2": -0.028, "asymmetry": 0.56, "isotope": "7Li", "quadrupole_coupling_size_MHz": 0.027, "highest_NQR_line_MHz": 0.014}, "Ti": {"Vzz_1e21_V_per_m2": 0.56, "asymmetry": 0.81, "Vzz_axis": "at 56° to its shortest bond (to O)", "isotope": "49Ti", "quadrupole_coupling_size_MHz": 3.37, "highest_NQR_line_MHz": 0.672}, "Sn": {"Vzz_1e21_V_per_m2": 2.3, "asymmetry": 0.3}, "O1": {"Vzz_1e21_V_per_m2": 4.07, "asymmetry": 0.45, "isotope": "17O", "quadrupole_coupling_size_MHz": 2.52, "highest_NQR_line_MHz": 0.729}, "O2": {"Vzz_1e21_V_per_m2": 3.91, "asymmetry": 0.33, "isotope": "17O", "quadrupole_coupling_size_MHz": 2.42, "highest_NQR_line_MHz": 0.711}, "O3": {"Vzz_1e21_V_per_m2": 3.89, "asymmetry": 0.32, "isotope": "17O", "quadrupole_coupling_size_MHz": 2.41, "highest_NQR_line_MHz": 0.708}}}, "ground_state": {"method": "r²SCAN", "program": "dft", "energy_above_hull_meV_per_atom": 31, "magnetic_order": "none"}, "notes_on_the_results": {"notes": ["Where the asymmetry is near 1, Vzz's sign and axis say little."]}, "run_times": {"this_property": ["r²SCAN single point with electric field gradients (12 atoms, 7×7×7 k-mesh): 36 s on 4 vCPUs (Intel Xeon)."]}}